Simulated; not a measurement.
{"formula": "LiCoF4", "space_group": "P2_1/c", "property": "orbital make-up of the electronic states", "method": {"name": "r²SCAN+U (U = 2.3 eV on Co), with Löwdin's projections of the states", "program": "our DFT code", "known_error": "In our tests on eleven compounds of Cr to Ni, VASP's U, which acts on other orbitals than our DFT code's, gave the d states 1 to 9 points more of the valence edge, in one made the lowest empty state another band's, and moved the d states' centre up by up to 0.4 eV and the anion's p down by up to 0.6 in the five where those were compared, while another choice of orbitals often changes a share by 10 to 60% of itself."}, "notes": ["Our DFT code projects the states on free atoms' orbitals, made orthogonal by Löwdin's method, and our own script averages over energy, so counts and shares are approximate.", "A shell's centre is the mean energy of the middle 80% of its filled states, over all its element's atoms, and its marks are the means around their 10% and 90% points. Its count includes its share of the bonds, so a formally empty shell has one too.", "What a shell has below the lowest energy that is counted, as in the 2s bands of N, O and F, is left out, so its count can be short.", "Energies are from the valence-band top, and states are counted down to −12 eV. A shell may have gaps between its marks, so its centre is a mean and needn't be a level. Weight in a distant band can pull a mark far out, and the centre too.", "The U lowers the filled states of the shell that it acts on and raises the empty ones, so these figures depend on its size.", "The shares of the highest filled and the lowest empty state are means over any states that are degenerate with them. Those within 0.3 eV can differ, since a flatter band nearby can outweigh that state.", "The rest of the states lies in shells that aren't named, such as most elements' outer s, or in no orbital, as between the atoms. Most metals' empty p shells aren't projected on, so their neighbours' counts and shares take in part of that weight.", "The remaining notes are on the crystal's structure and ground state.", "In our tests on five chlorides and bromides, the gap in r²SCAN with a U was up to 1.5 eV too narrow. We have tested no fluoride, whose gap may be several eV too narrow.", "r²SCAN+U can choose the wrong magnetic order, or give one to a crystal that really has none."], "caution": "The crystal's structure or ground state is in some doubt; see the notes after the results.", "structure": {"cell": {"a": 5.431, "b": 4.653, "c": 5.567, "beta": 114.67}, "sites": [["Li", "2a", 0, 0, 0], ["Co", "2d", 0.5, 0, 0.5], ["F", "4e", 0.1739, 0.1853, 0.3678], ["F", "4e", 0.3541, 0.7078, 0.6607]], "relaxed_in": "r²SCAN+U (U = 2.3 eV on Co)", "starting_structure": "a measured one from the Crystallography Open Database"}, "values": {"filled_shells": {"Co 3d": {"electrons_per_atom": 6.6, "centre_eV": -4.16, "lower_mark_eV": -6.3, "upper_mark_eV": -0.4}, "F 2p": {"electrons_per_atom": 5.7, "centre_eV": -2.09, "lower_mark_eV": -4.3, "upper_mark_eV": -0.7}}, "shares_within_0.3_eV_of_the_valence_band_top_percent": {"F 2p": 60, "Co 3d": 38, "the rest": 1}, "shares_within_0.3_eV_of_the_conduction_band_bottom_percent": {"Co 3d": 87, "F 2p": 12}, "shares_of_the_highest_filled_state_percent": {"F 2p": 66, "Co 3d": 33, "the rest": 1}, "shares_of_the_lowest_empty_state_percent": {"Co 3d": 88, "F 2p": 12, "the rest": 1}}, "ground_state": {"method": "r²SCAN+U", "program": "our DFT code", "energy_above_hull_meV_per_atom": 0, "magnetic_order": "antiferromagnetic"}, "notes_on_the_results": {"notes": ["The remaining notes are on the crystal's structure and ground state.", "The electrons with a U may settle in several states, and this is the lowest that a search found in this cell."]}, "run_times": {"this_property": ["Our DFT code, r²SCAN+U single point with density of states (24 atoms, 90 k-points, 720-point k-mesh for the density of states, spin-polarised): 81 s on 16 vCPUs (AMD EPYC)."]}}